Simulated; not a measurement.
{"formula": "Ba2ReO5", "space_group": "Pnma", "property": "surface energy and band edges", "of": {"face": "(0 0 1)", "termination": "Ba, with O at 0.24 Å beneath it as cut"}, "method": {"name": "r²SCAN on a slab, with HSE06 for the band edges that are marked so", "program": "dft", "known_error": "Magnets with a gap are untested, and on ten faces of other crystals ionisation energies were on average 0.8 eV too low in r²SCAN and 0.4 eV off in HSE06, and up to 1.7 and 1.1 too low."}, "notes": ["The slab was started in the crystal's magnetic order, and no other was tried at the face.", "The moments are sizes, for each element's outermost atoms, however deep those lie. Each is within a sphere whose radius is about 0.4 of its atom's shortest bond, so a change in that bond at the face changes the value by that alone.", "The cut breaks 18.8 Ba–O (2.71 to 2.91 Å) bonds per nm², for the two new faces together.", "The slab's atoms weren't shaken in DFT, so any distortion that orders the orbitals at the face may have been missed. In our tests with a U on six faces whose ions have a choice of orbitals, shaking lowered two surface energies, by 12 and 23%.", "The slab is bare and stoichiometric. A learned potential (PET-OMat) chose its cut and starting positions, from which r²SCAN relaxed it, with its middle held. A reconstruction may have been missed.", "The values leave out spin–orbit coupling.", "The remaining notes are on the crystal's structure and ground state.", "The magnetic orders were compared without spin–orbit coupling, which is strong on Re, and can change which is lowest.", "r²SCAN can choose the wrong magnetic order, or give one to a crystal that really has none."], "caution": "Some of these results are doubtful; see the notes after them.", "structure": {"cell": {"a": 7.31, "b": 5.817, "c": 11.452}, "sites": [["Ba", "4c", 0.0315, 0.25, 0.2106], ["Ba", "4c", 0.3313, 0.25, 0.9224], ["Re", "4c", 0.3261, 0.25, 0.5646], ["O", "4a", 0, 0, 0], ["O", "4c", 0.226, 0.25, 0.4123], ["O", "4c", 0.4765, 0.25, 0.69], ["O", "8d", 0.1702, 0.0139, 0.6167]], "relaxed_in": "r²SCAN", "starting_structure": "a measured one from the Crystallography Open Database", "slab": {"atoms": 64, "thickness_A": 22.9, "surface_cell": {"a": 5.82, "b": 7.31, "gamma": 90.0}}}, "values": {"surface_energy_J_per_m2": 0.41, "ionisation_energy_eV": 1.44, "electron_affinity_eV": 1.32, "ionisation_energy_hse06_eV": 2.31, "electron_affinity_hse06_eV": 0.98, "gap_at_face_eV": 0.13, "tensile_surface_stress_averaged_over_directions_N_per_m": 0.2, "outer_atoms_move_out_from_slab_middle_A": {"Ba": -0.19}, "moment_within_spheres_of_topmost_atoms_μB": {"Re": 0.33}, "their_moment_within_spheres_in_the_crystal_μB": {"Re": 0.32}}, "ground_state": {"method": "r²SCAN", "program": "dft", "energy_above_hull_meV_per_atom": 0, "magnetic_order": "antiferromagnetic"}, "notes_on_the_results": {"notes": ["The ionisation energy lies outside the usual range, so it may be wrong.", "The remaining notes are on the crystal's structure and ground state.", "Against the structure on which the magnetic orders were first compared, the lowest one's relaxation strains the crystal by up to 2.0% and shifts atoms by up to 0.07 Å.", "Without a U, the gap in r²SCAN of a compound with moments on an open d shell can be several times too narrow."]}, "run_times": {"this_property": ["The learned potential PET-OMat, first guess at the structure, which DFT may not use (32 atoms): 9 s on 4 vCPUs (Intel Xeon).", "The learned potential PET-OMat, screening and relaxations of candidate slabs, 4 runs: from 90 s (at most 96 atoms, 1 face) to 7.4 min (at most 96 atoms, 11 faces) on 16 vCPUs, summing to 17 min.", "r²SCAN relaxation in a fixed cell, 10 runs (spin-polarised, cell with vacuum): from 58 s (32 atoms, 16 k-points, 6 steps) to 9.2 min (96 atoms, 28 k-points, 8 steps) on 16 vCPUs (AMD EPYC), summing to 41 min.", "r²SCAN single point, 13 runs (spin-polarised): from 26 s (32 atoms, 20 k-points, cell with vacuum) to 11 min (96 atoms, 40 k-points, cell with vacuum) on 16 vCPUs, summing to 44 min.", "r²SCAN single point (32 atoms, 9 k-points, spin-polarised, cell with vacuum): 63 s on 4 vCPUs (Intel Xeon).", "r²SCAN single point with band energies, 2 runs (spin-polarised): 19 s (32 atoms, 54 k-points, bands at 1 k-point) and 3.2 min (64 atoms, 20 k-points, bands at 22 k-points, cell with vacuum) on 16 vCPUs (AMD EPYC).", "r²SCAN single point with band energies (32 atoms, 18 k-points, bands at 1 k-point, spin-polarised): 47 s on 4 vCPUs (Intel Xeon).", "HSE06 single point with band energies (32 atoms, 18 k-points, bands at 1 k-point, spin-polarised): 86 s on 16 vCPUs (AMD EPYC).", "HSE06 single point, 3 runs (spin-polarised, cell with vacuum): from 2.1 min (32 atoms, 9 k-points) to 12 min (64 atoms, 8 k-points) on 16 vCPUs (AMD EPYC), summing to 24 min.", "Together these used 35 vCPU-hours.", "These runs were for 4 cuts of its faces together."]}}